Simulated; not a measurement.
{"formula": "Mg6IrAu5", "space_group": "Cmmm", "property": "electric field gradients and quadrupole couplings", "method": {"name": "r²SCAN", "program": "dft", "known_error": "In our tests on 74 crystals, 83 quadrupole couplings of various elements lay typically 10% from the measured ones, and within 25% four times in five, though small ones can be far off."}, "notes": ["Spin–orbit coupling is left out, which can move the gradients at and beside Ir and Au. In our tests it moved some heavy elements' by next to nothing, and Bi's in Bi₂Se₃ by over half."], "caution": "Some of these results are doubtful; see the notes after them.", "values": {"sites": null}, "structure": {"cell": {"a": 4.65, "b": 14.008, "c": 6.25}, "sites": [["Mg", "4k", 0, 0, 0.2432], ["Mg", "8n", 0, 0.3379, 0.2441], ["Ir", "2b", 0.5, 0, 0], ["Au", "2c", 0.5, 0, 0.5], ["Au", "4i", 0, 0.1652, 0], ["Au", "4j", 0, 0.171, 0.5]], "relaxed_in": "r²SCAN", "starting_structure": "a calculated one from the Alexandria database"}, "ground_state": {"method": "r²SCAN", "program": "dft", "energy_above_hull_meV_per_atom": 20, "magnetic_order": "none"}, "notes_on_the_results": {"notes": ["The gradients are for atoms at rest. Vzz is the tensor's principal value of largest size, in 10²¹ V/m², and η its asymmetry. C_Q is the size of eQVzz/h, for ¹⁹⁷Au, which has spin 3/2 and Q = +547 mb (Stone, IAEA, INDC(NDS)-0833, 2021). A site's number counts its element's sites in the structure's order. None is given as a value, since a gradient at Au didn't settle.", "At Au1, Vzz = −22.3 along c and η = 0.02, so ¹⁹⁷Au has C_Q = 295 MHz and its NQR line at 147 MHz. A coarser mesh of k-points changes it by 6%.", "At Au2, Vzz = +3.07 along c and η = 0.66, so ¹⁹⁷Au has C_Q = 40.6 MHz and its NQR line at 21.7 MHz. A coarser mesh of k-points changes it by 11%.", "The gradient at Au3 didn't settle, since its Vzz of about −2.40 changes by 1.03 on a coarser mesh of k-points.", "By Löwdin's projections, Au1's d orbitals hold 9.81 electrons, and dxy + dx²−y² − (dxz + dyz)/2 − dz² is +0.03, with z along the axis of Vzz; Au2's d orbitals hold 9.83 electrons, and dxy + dx²−y² − (dxz + dyz)/2 − dz² is 0.00, with z along the axis of Vzz. These counts move charge from anions to cations, so they compare only between sites with like neighbours, and to about 0.03 electron. A positive imbalance makes Vzz more positive, but uneven p orbitals, which aren't counted, often outweigh it.", "Vzz at other sites: Mg1 −0.81, Mg2 −0.68, Ir −4.73 (with η = 0.84, so of unsure sign).", "At another element's site that isn't called unsure, a coarser mesh of k-points may change the gradient by up to a quarter, or by 0.04 × 10²¹ V/m² where it is small."]}, "run_times": {"this_property": ["r²SCAN single point with electric field gradients (12 atoms, 900 k-points, 800 eV cutoff): 50 s on 16 vCPUs (AMD EPYC).", "r²SCAN single point with electric field gradients (12 atoms, 432 k-points, 800 eV cutoff): 1.8 min on 4 vCPUs (AMD EPYC).", "r²SCAN single point (12 atoms, 432 k-points): 49 s on 4 vCPUs (AMD EPYC).", "Together these used 24 vCPU-minutes."]}}